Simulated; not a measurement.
{"material": "amorphous SiO₂ on Ge₇Sn", "family": "amorphous insulators on silicon, germanium and other cubic channels", "design": {"channel": "Ge7Sn", "host": "Si", "guest": null, "share": 0.3, "nitrogen": 0}, "what": "one periodic stack of amorphous SiO₂ and Ge₇Sn(001), with two interfaces", "formula": "Sn12Ge76O114Si49", "method": "A stack is periodic, with two abrupt interfaces on Ge₇Sn(001), and has no native oxide, interlayer, hydrogen or fixed charge. The insulator has just enough extra anions to take the electrons of the faces' cut bonds. The channel is an unstrained, ordered cell of eight atoms, and not a random alloy. The insulator was melted and quenched between the faces by the learned potential PET-MAD, with every mass set to 25 u, under restraints that keep the channel whole, its back bonds free of anions, the anions apart and the film unpolarised. Then r²SCAN relaxed it for up to about eight steps at one k-point, with the channel's inner planes held, and lined up the two sides by the potentials at their atoms. The insulator's edges are medians over 6 cells of the glass alone, which PET-MAD quenched and r²SCAN relaxed. They are from PBE0 with 1/ε∞ of exact exchange, in one snapshot of PET-MAD's zero-point and 300 K vibrations. The channel's edges are HSE06's at r²SCAN's lattice, with the valence edge raised as spin–orbit coupling raises r²SCAN's. The code is our DFT code, but for the channel's lattice and spin–orbit shift and the glass's ε∞, which are VASP's.", "check_against_measurements": {"summary": "This method failed its check, against internal photoemission from one group on 12 channels and photoemission from seven groups on silicon. Between channels, a change in the insulator's conduction edge over the channel's valence edge was 0.68 eV off (root mean square), where 0.5 was allowed and predicting no change gives 0.70. A change of insulator was 0.69 eV off for electrons, against 0.64, and 0.87 for holes, against 0.92. Without silica, both were about twice as far off as predicting no change. Against internal photoemission, the conduction edges of insulators other than silica lay 0.5 eV too low on silicon, on average, and 0.5 eV too high on germanium. Barriers for holes were 0.7 eV too high on average, and Al₂O₃'s and HfO₂'s on silicon 0.9 to 2.3 eV too high. Nine of the alloy channels weren't compared, SiGe among them. The channel's gap, which the barrier for electrons subtracts, is unchecked, as are the density, the permittivity and the bonds.", "properties": {}}, "caveats": ["The potential feels no long-range field, and it sets where the ions near the interface end up, and so the interface's dipole. Melting eight pairs again in r²SCAN moved their mean barriers by up to 0.7 eV, and the standard errors leave that out.", "A stack has a gap if r²SCAN gives it over 0.3 eV at its one k-point. The others are averaged in, and the mean is unsound if they are the majority.", "By our own rule, a cell is partly crystallised if its cations' strongest Bragg peak is over half a perfect crystal's. Glassy ones have 0.15 to 0.4 of it, and some lie between.", "The hybrid's gaps of these glasses can miss those of real films by about 2 eV either way. Silica's is 9.9 eV against a measured 8.9 (Afanas'ev and Stesmans, 2000)."], "caution": "Some of these results are doubtful; see the notes after them.", "this_stack": {"electron_barrier_ev": 5.795, "hole_barrier_ev": 4.016, "r2scan_gap_at_one_k_point_ev": 0.216}, "mean_of_all_stacks": {"electron_barrier_ev": 4.811, "hole_barrier_ev": 5.0, "percent_with_a_gap": 50.0}, "partly_crystallised": false, "strongest_bragg_peak_of_the_cations": 0.197, "mean_atom_of_the_channel_faces": {"bonds_to_insulator_anions": 2.0, "bonds_to_insulator_cations": 0.0, "bonds_along_the_face": 0.125, "share_with_under_four_bonds": 0.062}, "largest_force_left_ev_angstrom": 0.127, "quench_ps": 13.8, "structure_from_learned_potential": {"lattice_angstrom": [[11.592, 0.0, 0.0], [0.0, 11.592, 0.0], [0.0, 0.0, 33.242]], "sites_fractional": [["Ge", 0.0289, 0.0336, 0.4421], ["Ge", 0.2092, 0.2549, 0.4388], ["Ge", 0.022, 0.4879, 0.4496], ["Ge", 0.2116, 0.713, 0.4466], ["Ge", 0.5214, 0.0071, 0.4346], ["Ge", 0.6281, 0.2529, 0.484], ["Ge", 0.5439, 0.4686, 0.435], ["Ge", 0.6935, 0.7174, 0.4425], ["Ge", 0.1059, 0.3724, 0.3895], ["Sn", 0.3709, 0.137, 0.398], ["Ge", 0.1271, 0.876, 0.3984], ["Sn", 0.3756, 0.6043, 0.4006], ["Ge", 0.6624, 0.35, 0.3883], ["Sn", 0.8384, 0.1523, 0.4037], ["Ge", 0.6213, 0.8659, 0.3902], ["Sn", 0.8748, 0.6203, 0.4043], ["Ge", 0.9867, 0.2424, 0.3493], ["Ge", 0.2491, 0.997, 0.3514], ["Ge", 0.0006, 0.7536, 0.3536], ["Ge", 0.2432, 0.4935, 0.3499], ["Ge", 0.5061, 0.2547, 0.3493], ["Ge", 0.7502, 0.9974, 0.3512], ["Ge", 0.4918, 0.7439, 0.3499], ["Ge", 0.756, 0.5019, 0.3491], ["Ge", 0.125, 0.125, 0.3066], ["Ge", 0.375, 0.375, 0.3066], ["Ge", 0.125, 0.625, 0.3066], ["Ge", 0.375, 0.875, 0.3066], ["Ge", 0.625, 0.125, 0.3066], ["Ge", 0.875, 0.375, 0.3066], ["Ge", 0.625, 0.625, 0.3066], ["Ge", 0.875, 0.875, 0.3066], ["Ge", 0.0041, 0.9959, 0.2644], ["Ge", 0.2459, 0.2541, 0.2644], ["Ge", 0.0041, 0.4959, 0.2644], ["Ge", 0.2459, 0.7541, 0.2644], ["Ge", 0.5041, 0.9959, 0.2644], ["Ge", 0.7459, 0.2541, 0.2644], ["Ge", 0.5041, 0.4959, 0.2644], ["Ge", 0.7459, 0.7541, 0.2644], ["Ge", 0.125, 0.375, 0.2194], ["Sn", 0.375, 0.125, 0.2194], ["Ge", 0.125, 0.875, 0.2194], ["Sn", 0.375, 0.625, 0.2194], ["Ge", 0.625, 0.375, 0.2194], ["Sn", 0.875, 0.125, 0.2194], ["Ge", 0.625, 0.875, 0.2194], ["Sn", 0.875, 0.625, 0.2194], ["Ge", 0.0041, 0.2541, 0.1744], ["Ge", 0.2459, 0.9959, 0.1744], ["Ge", 0.0041, 0.7541, 0.1744], ["Ge", 0.2459, 0.4959, 0.1744], ["Ge", 0.5041, 0.2541, 0.1744], ["Ge", 0.7459, 0.9959, 0.1744], ["Ge", 0.5041, 0.7541, 0.1744], ["Ge", 0.7459, 0.4959, 0.1744], ["Ge", 0.125, 0.125, 0.1322], ["Ge", 0.375, 0.375, 0.1322], ["Ge", 0.125, 0.625, 0.1322], ["Ge", 0.375, 0.875, 0.1322], ["Ge", 0.625, 0.125, 0.1322], ["Ge", 0.875, 0.375, 0.1322], ["Ge", 0.625, 0.625, 0.1322], ["Ge", 0.875, 0.875, 0.1322], ["Ge", 0.0083, 0.9946, 0.0938], ["Ge", 0.2406, 0.2583, 0.0929], ["Ge", 0.0059, 0.5021, 0.0904], ["Ge", 0.2537, 0.7456, 0.0865], ["Ge", 0.5087, 0.9936, 0.0913], ["Ge", 0.7503, 0.2506, 0.0947], ["Ge", 0.5077, 0.5053, 0.0879], ["Ge", 0.7476, 0.7517, 0.0867], ["Ge", 0.135, 0.3842, 0.0479], ["Sn", 0.3795, 0.1363, 0.0528], ["Ge", 0.1259, 0.8817, 0.0493], ["Sn", 0.3984, 0.6357, 0.0339], ["Ge", 0.656, 0.3897, 0.052], ["Sn", 0.8816, 0.1243, 0.0509], ["Ge", 0.6332, 0.8863, 0.0428], ["Sn", 0.8885, 0.6314, 0.0409], ["Ge", 0.9744, 0.2933, 0.0138], ["Ge", 0.2658, 0.9914, 0.0102], ["Ge", 0.9881, 0.8005, 0.0007], ["Ge", 0.2581, 0.4887, 0.9977], ["Ge", 0.5324, 0.2609, 0.0178], ["Ge", 0.7281, 0.0448, 0.0004], ["Ge", 0.4979, 0.8204, 0.9885], ["Ge", 0.8211, 0.4427, 0.0053], ["Si", 0.5593, 0.0721, 0.5556], ["O", 0.3141, 0.8135, 0.7804], ["Si", 0.1634, 0.5832, 0.6672], ["Si", 0.4246, 0.8762, 0.7604], ["O", 0.6461, 0.5119, 0.892], ["Si", 0.8665, 0.7914, 0.9223], ["O", 0.3108, 0.6604, 0.567], ["O", 0.3054, 0.094, 0.6476], ["O", 0.676, 0.7995, 0.4876], ["O", 0.7373, 0.6588, 0.8341], ["O", 0.3719, 0.9069, 0.9856], ["Si", 0.2457, 0.3826, 0.7069], ["O", 0.3428, 0.6031, 0.7534], ["O", 0.2096, 0.8438, 0.8631], ["Si", 0.3754, 0.5836, 0.7062], ["O", 0.874, 0.7737, 0.6987], ["Si", 0.3611, 0.1264, 0.6044], ["Si", 0.6081, 0.2521, 0.7162], ["O", 0.4814, 0.7423, 0.525], ["O", 0.8397, 0.4619, 0.6406], ["O", 0.4682, 0.2635, 0.7288], ["O", 0.7101, 0.4863, 0.7877], ["O", 0.7697, 0.1013, 0.8745], ["O", 0.0634, 0.8783, 0.7001], ["Si", 0.1205, 0.141, 0.5746], ["O", 0.9833, 0.4039, 0.493], ["O", 0.8841, 0.1165, 0.5975], ["Si", 0.5341, 0.8547, 0.6817], ["O", 0.5093, 0.3571, 0.47], ["O", 0.4833, 0.4181, 0.7859], ["Si", 0.1879, 0.597, 0.5759], ["O", 0.7088, 0.6428, 0.6721], ["Si", 0.9679, 0.9597, 0.5291], ["Si", 0.5484, 0.9182, 0.9001], ["O", 0.1041, 0.7797, 0.9686], ["O", 0.1551, 0.233, 0.9178], ["O", 0.469, 0.9056, 0.4708], ["O", 0.2586, 0.1182, 0.5708], ["O", 0.1264, 0.6837, 0.7687], ["O", 0.0253, 0.5175, 0.9418], ["O", 0.1798, 0.5419, 0.6208], ["O", 0.6259, 0.3419, 0.8397], ["Si", 0.0094, 0.6992, 0.7953], ["O", 0.8373, 0.2412, 0.6602], ["Si", 0.8903, 0.0297, 0.874], ["O", 0.535, 0.4041, 0.5572], ["Si", 0.0141, 0.0076, 0.7074], ["O", 0.4665, 0.3809, 0.8991], ["O", 0.9758, 0.7096, 0.9191], ["O", 0.4024, 0.0142, 0.7618], ["O", 0.5166, 0.9856, 0.6695], ["O", 0.5305, 0.7637, 0.6447], ["Si", 0.1803, 0.707, 0.8602], ["O", 0.9803, 0.8291, 0.6273], ["Si", 0.7472, 0.6033, 0.8786], ["Si", 0.5772, 0.6344, 0.6557], ["Si", 0.6196, 0.3821, 0.7925], ["O", 0.6084, 0.1087, 0.4607], ["Si", 0.7446, 0.7341, 0.7069], ["O", 0.0746, 0.2562, 0.5513], ["O", 0.1767, 0.4957, 0.5422], ["O", 0.9528, 0.3336, 0.9023], ["O", 0.3344, 0.0275, 0.8357], ["O", 0.9239, 0.0369, 0.6726], ["O", 0.9556, 0.4432, 0.5715], ["O", 0.112, 0.6053, 0.4662], ["O", 0.5038, 0.3439, 0.9752], ["O", 0.8706, 0.9053, 0.895], ["Si", 0.6241, 0.9353, 0.8143], ["Si", 0.6846, 0.1352, 0.9109], ["Si", 0.8164, 0.1409, 0.5559], ["O", 0.6695, 0.3436, 0.6165], ["Si", 0.0163, 0.2231, 0.9208], ["Si", 0.9169, 0.4602, 0.9187], ["O", 0.9394, 0.0164, 0.8293], ["O", 0.3624, 0.4493, 0.6938], ["O", 0.8113, 0.4478, 0.9526], ["O", 0.2445, 0.0227, 0.9066], ["O", 0.1706, 0.6007, 0.9833], ["Si", 0.4231, 0.084, 0.8033], ["O", 0.3612, 0.5494, 0.5012], ["O", 0.2794, 0.6542, 0.6802], ["O", 0.9312, 0.8399, 0.5507], ["O", 0.8531, 0.2664, 0.5389], ["Si", 0.8563, 0.5144, 0.595], ["O", 0.392, 0.2181, 0.8023], ["O", 0.658, 0.2726, 0.9121], ["Si", 0.8423, 0.1107, 0.6437], ["O", 0.4105, 0.2577, 0.6004], ["O", 0.9853, 0.2181, 0.9684], ["O", 0.4999, 0.1851, 0.5312], ["O", 0.0148, 0.9381, 0.4841], ["O", 0.6547, 0.2784, 0.7644], ["O", 0.5643, 0.2117, 0.6668], ["Si", 0.9919, 0.786, 0.6734], ["Si", 0.8933, 0.9499, 0.789], ["O", 0.6866, 0.3665, 0.6971], ["O", 0.8637, 0.84, 0.9707], ["O", 0.0514, 0.6945, 0.842], ["O", 0.9481, 0.0168, 0.7507], ["O", 0.0626, 0.0247, 0.557], ["O", 0.1211, 0.1469, 0.463], ["Si", 0.263, 0.6834, 0.7812], ["O", 0.4368, 0.8267, 0.7156], ["Si", 0.7737, 0.6075, 0.7894], ["O", 0.4161, 0.8876, 0.891], ["Si", 0.4445, 0.299, 0.5555], ["Si", 0.1846, 0.1514, 0.6628], ["O", 0.6017, 0.1246, 0.0131], ["O", 0.6813, 0.1309, 0.5659], ["O", 0.8543, 0.041, 0.5249], ["Si", 0.5528, 0.8472, 0.5043], ["O", 0.733, 0.6874, 0.7526], ["Si", 0.6136, 0.0849, 0.6729], ["O", 0.628, 0.8864, 0.8616], ["O", 0.7192, 0.0455, 0.6441], ["O", 0.1447, 0.4781, 0.6992], ["Si", 0.7557, 0.354, 0.6551], ["Si", 0.3577, 0.6799, 0.5212], ["O", 0.5822, 0.9485, 0.5361], ["Si", 0.2443, 0.136, 0.933], ["O", 0.2699, 0.3499, 0.7541], ["O", 0.2178, 0.3817, 0.471], ["O", 0.5086, 0.6068, 0.6972], ["O", 0.5394, 0.8518, 0.7883], ["O", 0.617, 0.5895, 0.4583], ["O", 0.5739, 0.8479, 0.9431], ["O", 0.268, 0.6452, 0.8287], ["O", 0.5693, 0.0547, 0.9108], ["O", 0.8859, 0.6501, 0.597], ["O", 0.269, 0.7565, 0.4942], ["O", 0.2986, 0.4096, 0.9551], ["Si", 0.6233, 0.4508, 0.5905], ["O", 0.1249, 0.091, 0.7018], ["O", 0.7561, 0.7089, 0.9117], ["Si", 0.9712, 0.3441, 0.5371], ["O", 0.4707, 0.0466, 0.5922], ["O", 0.7534, 0.9428, 0.796], ["O", 0.0523, 0.6622, 0.6729], ["O", 0.2163, 0.2771, 0.6787], ["O", 0.0931, 0.6976, 0.5731], ["O", 0.9452, 0.821, 0.7887], ["O", 0.1009, 0.1568, 0.6235], ["O", 0.1885, 0.6516, 0.9049], ["O", 0.9807, 0.1027, 0.9008], ["O", 0.2017, 0.0924, 0.9778], ["Si", 0.4076, 0.3338, 0.9393], ["Si", 0.2714, 0.4434, 0.5104], ["Si", 0.9722, 0.7542, 0.586], ["O", 0.5555, 0.0583, 0.8182], ["O", 0.7553, 0.0959, 0.952], ["Si", 0.3007, 0.9438, 0.8718], ["O", 0.5602, 0.5445, 0.6198], ["O", 0.3683, 0.1995, 0.937], ["O", 0.6596, 0.1132, 0.7187], ["O", 0.3306, 0.3383, 0.5336], ["Si", 0.0931, 0.6494, 0.9411], ["O", 0.865, 0.5278, 0.881], ["Si", 0.4025, 0.3156, 0.7667], ["O", 0.9141, 0.5991, 0.7883], ["O", 0.6583, 0.843, 0.7043], ["O", 0.7351, 0.5098, 0.5703], ["Si", 0.6018, 0.3791, 0.8847]]}, "structure_after_r2scan": {"lattice_angstrom": [[11.592, 0.0, 0.0], [0.0, 11.592, 0.0], [0.0, 0.0, 33.242]], "sites_fractional": [["Ge", 0.0207, 0.0295, 0.4397], ["Ge", 0.2085, 0.2481, 0.4357], ["Ge", 0.0521, 0.4611, 0.4522], ["Ge", 0.2094, 0.7144, 0.4439], ["Ge", 0.5241, 0.0019, 0.4324], ["Ge", 0.6186, 0.2515, 0.4827], ["Ge", 0.5394, 0.4633, 0.4322], ["Ge", 0.694, 0.711, 0.4424], ["Ge", 0.1073, 0.3657, 0.385], ["Sn", 0.3738, 0.1314, 0.3957], ["Ge", 0.1212, 0.8743, 0.3955], ["Sn", 0.3748, 0.6042, 0.3995], ["Ge", 0.6619, 0.3511, 0.3867], ["Sn", 0.836, 0.151, 0.4018], ["Ge", 0.6261, 0.8647, 0.3879], ["Sn", 0.8817, 0.6122, 0.4047], ["Ge", 0.983, 0.2372, 0.3477], ["Ge", 0.2454, 0.9953, 0.3504], ["Ge", 0.9967, 0.7493, 0.3525], ["Ge", 0.2431, 0.4942, 0.3489], ["Ge", 0.5065, 0.2552, 0.3486], ["Ge", 0.7503, 0.9969, 0.3497], ["Ge", 0.494, 0.7424, 0.3497], ["Ge", 0.7577, 0.5018, 0.3485], ["Ge", 0.125, 0.125, 0.3066], ["Ge", 0.375, 0.375, 0.3066], ["Ge", 0.125, 0.625, 0.3066], ["Ge", 0.375, 0.875, 0.3066], ["Ge", 0.625, 0.125, 0.3066], ["Ge", 0.875, 0.375, 0.3066], ["Ge", 0.625, 0.625, 0.3066], ["Ge", 0.875, 0.875, 0.3066], ["Ge", 0.0041, 0.9959, 0.2644], ["Ge", 0.2459, 0.2541, 0.2644], ["Ge", 0.0041, 0.4959, 0.2644], ["Ge", 0.2459, 0.7541, 0.2644], ["Ge", 0.5041, 0.9959, 0.2644], ["Ge", 0.7459, 0.2541, 0.2644], ["Ge", 0.5041, 0.4959, 0.2644], ["Ge", 0.7459, 0.7541, 0.2644], ["Ge", 0.125, 0.375, 0.2194], ["Sn", 0.375, 0.125, 0.2194], ["Ge", 0.125, 0.875, 0.2194], ["Sn", 0.375, 0.625, 0.2194], ["Ge", 0.625, 0.375, 0.2194], ["Sn", 0.875, 0.125, 0.2194], ["Ge", 0.625, 0.875, 0.2194], ["Sn", 0.875, 0.625, 0.2194], ["Ge", 0.0041, 0.2541, 0.1744], ["Ge", 0.2459, 0.9959, 0.1744], ["Ge", 0.0041, 0.7541, 0.1744], ["Ge", 0.2459, 0.4959, 0.1744], ["Ge", 0.5041, 0.2541, 0.1744], ["Ge", 0.7459, 0.9959, 0.1744], ["Ge", 0.5041, 0.7541, 0.1744], ["Ge", 0.7459, 0.4959, 0.1744], ["Ge", 0.125, 0.125, 0.1322], ["Ge", 0.375, 0.375, 0.1322], ["Ge", 0.125, 0.625, 0.1322], ["Ge", 0.375, 0.875, 0.1322], ["Ge", 0.625, 0.125, 0.1322], ["Ge", 0.875, 0.375, 0.1322], ["Ge", 0.625, 0.625, 0.1322], ["Ge", 0.875, 0.875, 0.1322], ["Ge", 0.0064, 0.994, 0.0921], ["Ge", 0.243, 0.2543, 0.093], ["Ge", 0.0063, 0.5003, 0.0897], ["Ge", 0.252, 0.7451, 0.086], ["Ge", 0.5073, 0.9948, 0.0904], ["Ge", 0.749, 0.2511, 0.0937], ["Ge", 0.5085, 0.5046, 0.086], ["Ge", 0.7463, 0.7516, 0.0858], ["Ge", 0.1329, 0.3756, 0.0477], ["Sn", 0.3771, 0.1335, 0.0502], ["Ge", 0.1229, 0.8777, 0.0472], ["Sn", 0.3888, 0.6309, 0.0313], ["Ge", 0.6553, 0.3875, 0.0486], ["Sn", 0.8773, 0.1235, 0.0486], ["Ge", 0.6298, 0.8867, 0.0411], ["Sn", 0.887, 0.6291, 0.0395], ["Ge", 0.9716, 0.2896, 0.0114], ["Ge", 0.2621, 0.9885, 0.0078], ["Ge", 0.9931, 0.7873, 0.9967], ["Ge", 0.2428, 0.4854, 0.9958], ["Ge", 0.5282, 0.259, 0.0148], ["Ge", 0.7205, 0.0459, 0.9989], ["Ge", 0.489, 0.8164, 0.9885], ["Ge", 0.8233, 0.4415, 0.0018], ["Si", 0.5504, 0.069, 0.555], ["O", 0.3002, 0.7987, 0.777], ["Si", 0.1549, 0.5741, 0.6666], ["Si", 0.4148, 0.8597, 0.7598], ["O", 0.6336, 0.4926, 0.8912], ["Si", 0.8543, 0.7708, 0.923], ["O", 0.3016, 0.6565, 0.5655], ["O", 0.296, 0.0897, 0.6476], ["O", 0.6679, 0.7973, 0.4855], ["O", 0.7187, 0.6412, 0.8333], ["O", 0.3658, 0.9049, 0.9812], ["Si", 0.2298, 0.3719, 0.7056], ["O", 0.3278, 0.5865, 0.7527], ["O", 0.1994, 0.8344, 0.8617], ["Si", 0.3632, 0.5697, 0.706], ["O", 0.8641, 0.759, 0.6963], ["Si", 0.3529, 0.1241, 0.6053], ["Si", 0.5932, 0.2388, 0.7133], ["O", 0.4725, 0.7368, 0.5216], ["O", 0.8244, 0.4511, 0.6371], ["O", 0.4532, 0.2509, 0.7244], ["O", 0.6984, 0.4703, 0.7843], ["O", 0.76, 0.0778, 0.8726], ["O", 0.0535, 0.8687, 0.6973], ["Si", 0.1152, 0.1306, 0.5742], ["O", 0.9787, 0.3915, 0.4925], ["O", 0.8766, 0.094, 0.5955], ["Si", 0.5257, 0.8397, 0.6812], ["O", 0.4978, 0.3487, 0.4646], ["O", 0.4709, 0.4034, 0.7821], ["Si", 0.1801, 0.5917, 0.5765], ["O", 0.6989, 0.6276, 0.6719], ["Si", 0.9629, 0.9516, 0.5267], ["Si", 0.5392, 0.9016, 0.8997], ["O", 0.1034, 0.7617, 0.9627], ["O", 0.1409, 0.22, 0.9132], ["O", 0.4661, 0.8971, 0.466], ["O", 0.2535, 0.1103, 0.5703], ["O", 0.1133, 0.6658, 0.7683], ["O", 0.0356, 0.4865, 0.9249], ["O", 0.1756, 0.5314, 0.6199], ["O", 0.6111, 0.3272, 0.8375], ["Si", 0.998, 0.6833, 0.7961], ["O", 0.8272, 0.2303, 0.6541], ["Si", 0.8814, 0.0072, 0.8744], ["O", 0.521, 0.4007, 0.5544], ["Si", 0.0018, 0.9957, 0.7076], ["O", 0.4542, 0.3616, 0.8967], ["O", 0.9551, 0.6768, 0.9224], ["O", 0.3967, 0.9983, 0.7588], ["O", 0.5074, 0.9682, 0.6663], ["O", 0.5208, 0.7479, 0.6441], ["Si", 0.1724, 0.6971, 0.8603], ["O", 0.9648, 0.8218, 0.6253], ["Si", 0.7334, 0.585, 0.878], ["Si", 0.5672, 0.6197, 0.6561], ["Si", 0.6067, 0.3676, 0.7907], ["O", 0.608, 0.1092, 0.4562], ["Si", 0.7357, 0.7192, 0.7069], ["O", 0.0721, 0.2483, 0.5509], ["O", 0.17, 0.4924, 0.541], ["O", 0.9301, 0.3068, 0.8958], ["O", 0.3263, 0.0067, 0.8321], ["O", 0.9124, 0.0269, 0.6722], ["O", 0.946, 0.437, 0.5695], ["O", 0.0998, 0.6086, 0.4566], ["O", 0.4899, 0.3484, 0.9742], ["O", 0.8657, 0.8783, 0.8925], ["Si", 0.6144, 0.9171, 0.8141], ["Si", 0.6769, 0.1154, 0.9096], ["Si", 0.8119, 0.1277, 0.5546], ["O", 0.658, 0.3302, 0.612], ["Si", 0.0026, 0.207, 0.9179], ["Si", 0.9125, 0.439, 0.9115], ["O", 0.9301, 0.997, 0.8291], ["O", 0.3451, 0.438, 0.6907], ["O", 0.8165, 0.442, 0.949], ["O", 0.2456, 0.0199, 0.9036], ["O", 0.1238, 0.5685, 0.9832], ["Si", 0.4157, 0.0663, 0.8012], ["O", 0.352, 0.5474, 0.4988], ["O", 0.2708, 0.6442, 0.6793], ["O", 0.9283, 0.8304, 0.5472], ["O", 0.8503, 0.2534, 0.5378], ["Si", 0.8433, 0.5063, 0.5926], ["O", 0.3834, 0.1999, 0.7984], ["O", 0.6499, 0.2533, 0.9094], ["Si", 0.8313, 0.0959, 0.6421], ["O", 0.3942, 0.2577, 0.5981], ["O", 0.9762, 0.2151, 0.9656], ["O", 0.4912, 0.1807, 0.5293], ["O", 0.008, 0.9322, 0.4806], ["O", 0.6396, 0.266, 0.7609], ["O", 0.5483, 0.1951, 0.6621], ["Si", 0.9807, 0.7764, 0.6717], ["Si", 0.8827, 0.9323, 0.7893], ["O", 0.6712, 0.3507, 0.6926], ["O", 0.8601, 0.8259, 0.9696], ["O", 0.0424, 0.6835, 0.8424], ["O", 0.9349, 0.0007, 0.7502], ["O", 0.0603, 0.0186, 0.5522], ["O", 0.1157, 0.1435, 0.4574], ["Si", 0.2499, 0.6692, 0.7808], ["O", 0.4292, 0.8103, 0.7147], ["Si", 0.7615, 0.5913, 0.7896], ["O", 0.408, 0.8706, 0.8888], ["Si", 0.433, 0.2937, 0.5536], ["Si", 0.1718, 0.1412, 0.6628], ["O", 0.5935, 0.1305, 0.9976], ["O", 0.6754, 0.1232, 0.5616], ["O", 0.8492, 0.0324, 0.5214], ["Si", 0.5438, 0.843, 0.5024], ["O", 0.7247, 0.6724, 0.7521], ["Si", 0.601, 0.0706, 0.67], ["O", 0.6184, 0.8689, 0.8608], ["O", 0.7073, 0.0333, 0.6404], ["O", 0.13, 0.4696, 0.6979], ["Si", 0.7425, 0.3407, 0.6515], ["Si", 0.3477, 0.6768, 0.5202], ["O", 0.566, 0.9476, 0.5329], ["Si", 0.2318, 0.1292, 0.9317], ["O", 0.2578, 0.3334, 0.7515], ["O", 0.1994, 0.3914, 0.4688], ["O", 0.4968, 0.5881, 0.6964], ["O", 0.5288, 0.8342, 0.7875], ["O", 0.6134, 0.585, 0.4545], ["O", 0.5649, 0.8316, 0.9423], ["O", 0.2583, 0.6346, 0.8281], ["O", 0.5591, 0.0389, 0.9087], ["O", 0.8727, 0.642, 0.5921], ["O", 0.2602, 0.7534, 0.4924], ["O", 0.2877, 0.4176, 0.9509], ["Si", 0.6121, 0.442, 0.5886], ["O", 0.1125, 0.0799, 0.7011], ["O", 0.7427, 0.6912, 0.9105], ["Si", 0.966, 0.3334, 0.5378], ["O", 0.4639, 0.0474, 0.5919], ["O", 0.7424, 0.9237, 0.7941], ["O", 0.044, 0.6547, 0.667], ["O", 0.1949, 0.2712, 0.6755], ["O", 0.0835, 0.6893, 0.572], ["O", 0.9353, 0.8041, 0.7863], ["O", 0.0908, 0.1397, 0.6224], ["O", 0.1831, 0.6409, 0.9042], ["O", 0.9709, 0.0803, 0.9014], ["O", 0.1847, 0.0781, 0.9745], ["Si", 0.3936, 0.3322, 0.939], ["Si", 0.2649, 0.442, 0.5101], ["Si", 0.9616, 0.7463, 0.5846], ["O", 0.5482, 0.042, 0.8156], ["O", 0.7549, 0.0695, 0.9481], ["Si", 0.294, 0.9316, 0.8708], ["O", 0.5516, 0.5342, 0.6183], ["O", 0.3505, 0.199, 0.9397], ["O", 0.649, 0.1025, 0.7147], ["O", 0.3244, 0.3282, 0.5264], ["Si", 0.081, 0.6233, 0.9378], ["O", 0.8501, 0.5083, 0.8756], ["Si", 0.3911, 0.2992, 0.7641], ["O", 0.9021, 0.5837, 0.7888], ["O", 0.6516, 0.8296, 0.7024], ["O", 0.7235, 0.4988, 0.5668], ["Si", 0.5901, 0.3599, 0.8835]]}, "definitions": "The barrier for holes is the channel's valence edge less the insulator's, and that for electrons is the insulator's conduction edge less the channel's. By our own rule, the glass's valence edge passes over one filled level for every 20 anions, which in oxides usually puts it 0.2 to 0.7 eV under the highest, and with nitrogen can put it further. Its conduction edge passes over up to as many empty levels that are spread over fewer than ten atoms.", "notes_on_the_results": {"caveats": ["The channel has next to no gap in this calculation, and any that the real one has would lower the barrier for electrons."]}, "run_times": ["r²SCAN and HSE06 on the channel's crystal in our DFT code (8 atoms): 55 s on 16 vCPUs (Intel Xeon).", "melt, quench and vibrations of the glass with PET-MAD, 6 runs (117 atoms): 2,438 to 2,602 s each on 4 vCPUs (AMD EPYC).", "r²SCAN relaxation of the glass in our DFT code, 6 runs (117 atoms): 114 to 294 s each on 16 vCPUs (AMD EPYC, Intel Xeon).", "levels of the glass in our DFT code, once with HSE06 and twice with dielectric-dependent PBE0, 6 runs (117 atoms): 205 to 374 s each on 16 vCPUs (AMD EPYC, Intel Xeon).", "melt and quench of the insulator on the channel with PET-MAD, 10 runs (251 atoms): 525 to 2,206 s each on 16 vCPUs (AMD EPYC, Intel Xeon).", "r²SCAN relaxation of the stack in our DFT code, 10 runs (251 atoms): 273 to 662 s each on 16 vCPUs (AMD EPYC, Intel Xeon)."]}